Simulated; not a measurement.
{"formula": "BaZnF4", "space_group": "Pnma", "property": "refractive index and optical absorption", "method": {"name": "r²SCAN by independent particles, moved to HSE06's gap, without excitons, local fields, phonons or spin–orbit coupling", "program": "dft", "known_error": "In our tests on 54 crystals with direct gaps over 1.2 eV, it missed the refractive index measured below the gap by 3% on average, while Abbe numbers were about a quarter too high, and absorption near the edge was often only half the measured."}, "notes": ["The onsets rest on HSE06's gap, which is too narrow in such halides, and leave out excitons, which lower a real edge and so take back part of that error. In our tests on five, that gap lay from 1.5 eV under the measured edge of absorption to 0.3 above it.", "The remaining notes are on the crystal's structure and ground state.", "The gap of a halide in r²SCAN is typically 25 to 35% too narrow, by our tests."], "caution": "The crystal's structure or ground state is in some doubt; see the notes after the results.", "values": {"refractive_index_at_long_wavelengths": 1.52, "electronic_permittivity": 2.32, "refractive_index_at_589_nm": 1.53, "refractive_index_at_589_nm_by_polarisation": {"along a": 1.53, "along b": 1.54, "along c": 1.52}, "birefringence_at_long_wavelengths": 0.014, "birefringence_at_589_nm": 0.015, "abbe_number": 92, "onset_of_direct_absorption_at_1_per_μm_eV": 8.21, "onset_above_band_gap_eV": 1.19, "onset_of_direct_absorption_at_10_per_μm_eV": 8.78, "direct_absorption_at_589_nm_per_μm": 0, "efficiency_of_an_ideal_solar_cell_0.5_μm_thick_by_direct_absorption_percent": 0.0}, "measured": ["Measured on BaZnF4 (Cmc21): refractive index 1.517 (at 530 nm, along c).", "Measured on BaZnF4 (Cmc21): refractive index 1.517 (at 530 nm, middle principal value).", "Measured on BaZnF4 (Cmc21): refractive index 1.524 (at 530 nm, greatest principal value).", "Measured on BaZnF4 (Cmc21): refractive index 1.498 (single crystal, least principal value, along b axis (A21am setting))."], "structure": {"cell": {"a": 5.763, "b": 4.24, "c": 14.493}, "sites": [["Ba", "4c", 0.2494, 0.25, 0.1029], ["Zn", "4c", 0.2823, 0.25, 0.8393], ["F", "4c", 0.0167, 0.25, 0.9267], ["F", "4c", 0.1054, 0.25, 0.7245], ["F", "4c", 0.2132, 0.25, 0.3306], ["F", "4c", 0.4928, 0.25, 0.9455]], "relaxed_in": "r²SCAN", "starting_structure": "a calculated one from the Materials Project"}, "ground_state": {"method": "r²SCAN", "program": "dft", "energy_above_hull_meV_per_atom": 8, "magnetic_order": "none"}, "notes_on_the_results": {"notes": ["Every transition is moved up by 1.70 eV, which makes the least direct gap 7.11 eV, as in HSE06. The band gap in HSE06 is 7.02 eV, and without phonons nothing is absorbed between the two.", "The transition across r²SCAN's least direct gap, at Γ, is weak: its Kane energy 2|p|²/m is 0.04 eV, as a mean over polarisations (0.12 along a, 0.00 along b and 0.00 along c). The first transition at that point whose mean Kane energy is 1 eV or more lies 1.08 eV higher.", "Direct absorption that is under 1 per μm, but can still matter in a thick piece, begins at the least direct gap of 7.11 eV.", "Some polarisation reaches 1 per μm at 8.12 eV, and at 8.39 eV all of them do, a spread of 0.27 eV. By axis, it is first reached at 8.12 eV along a, 8.19 eV along b and 8.39 eV along c.", "Up to 14 eV, the mean ε₂, smoothed by 0.1 eV, has a peak of 2.3 at 12.4 eV.", "The remaining notes are on the crystal's structure and ground state.", "The crystal's relaxation began in space group Pmn2_1 with 24 atoms in the primitive cell, and ended within 0.03 Å of the higher symmetry of space group Pnma.", "Another structure of this formula, a measured one (COD 2104455) in space group Cmc2_1, lies 6 meV per atom below the crystal."]}, "run_times": {"this_property": ["HSE06 single point with band energies (24 atoms, 18 k-points, bands at 5 k-points): 21 s on 16 vCPUs (AMD EPYC).", "r²SCAN single point with independent-particle optics (24 atoms, 48 k-points, 24-point k-mesh for the optics, 195 bands, k·p interpolation between the k-points): 89 s on 4 vCPUs (AMD EPYC).", "r²SCAN single point with independent-particle optics (24 atoms, 48 k-points, 1 k-point for the optics, 67 empty bands): 35 s on 4 vCPUs (AMD EPYC).", "Together these used 14 vCPU-minutes."]}}